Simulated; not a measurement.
{"formula": "C12H9F3N2Si", "space_group": "P-1", "property": "band gap", "method": {"name": "HSE06, without phonons or spin–orbit coupling, but for the values that name the coupling", "program": "dft", "known_error": ""}, "notes": ["Coordinates of k are in the reciprocal axes of the conventional cell."], "values": {"band_gap_eV": 2.4, "gap_type": "indirect", "valence_top_at": "zone-boundary point k = (0, 0.5, 0)", "conduction_bottom_at": "zone-boundary point k = (0.5, 0, 0)", "least_direct_gap_eV": 2.52, "least_direct_gap_at": "zone-boundary point k = (0.5, 0.5, 0.5)", "band_gap_with_spin_orbit_eV": 2.4}, "structure": {"cell": {"a": 7.782, "b": 8.293, "c": 9, "alpha": 78.97, "beta": 70.71, "gamma": 84.13}, "sites": [["N", "2i", 0.1133, 0.3303, 0.1336], ["N", "2i", 0.1666, 0.4727, 0.1198], ["H", "2i", 0.08, 0.4269, 0.4066], ["H", "2i", 0.0916, 0.9244, 0.8025], ["H", "2i", 0.1168, 0.697, 0.3242], ["H", "2i", 0.2943, 0.0418, 0.5382], ["H", "2i", 0.3073, 0.9282, 0.2975], ["H", "2i", 0.3118, 0.7612, 0.0248], ["H", "2i", 0.3736, 0.3275, 0.4458], ["H", "2i", 0.5083, 0.3932, 0.6184], ["H", "2i", 0.4698, 0.1435, 0.2433], ["Si", "2i", 0.2374, 0.2148, 0.9225], ["C", "2i", -0.0021, 0.7383, 0.7137], ["C", "2i", 0.0048, 0.674, 0.5785], ["C", "2i", 0.0988, 0.8737, 0.6984], ["C", "2i", 0.1145, 0.7436, 0.4297], ["C", "2i", 0.2126, 0.9396, 0.5485], ["C", "2i", 0.2206, 0.8755, 0.4146], ["C", "2i", 0.2878, 0.5261, 0.9676], ["C", "2i", 0.3394, 0.4192, 0.8557], ["C", "2i", 0.3559, 0.6823, 0.935], ["C", "2i", 0.4626, 0.4737, 0.7068], ["C", "2i", 0.4781, 0.7344, 0.7847], ["C", "2i", 0.469, 0.369, 0.3287], ["F", "2i", 0.0344, 0.1901, 0.9278], ["F", "2i", 0.3048, 0.0752, 0.0429], ["F", "2i", 0.3403, 0.1365, 0.7614]], "relaxed_in": "r²SCAN+rVV10", "starting_structure": "a measured one from the Crystallography Open Database"}, "ground_state": {"method": "r²SCAN+rVV10", "program": "dft", "energy_above_hull_meV_per_atom": 273, "band_gap_eV": 1.75, "magnetic_order": "none"}, "notes_on_the_results": {"notes": ["Spin–orbit coupling doesn't change the gap in r²SCAN on this structure, and so is taken not to change HSE06's.", "The remaining notes are on the crystal's structure and ground state.", "Its volume ends 10% smaller than in the measured structure from which it began. The calculation leaves out thermal and zero-point expansion."]}, "run_times": {"this_property": ["HSE06 single point with band energies (54 atoms, 3×3×3 k-mesh, bands at 7 k-points): 46 s on 32 vCPUs (Intel Xeon).", "r²SCAN single point, 2 runs (54 atoms): 23 s (3×3×3 k-mesh) and 32 s (80 k-points) on 16 vCPUs (Intel Xeon).", "r²SCAN single point with band energies, 2 runs (54 atoms, 3×3×3 k-mesh): 22 s (bands at 53 k-points) and 27 s (bands at 85 k-points) on 16 vCPUs (Intel Xeon).", "r²SCAN+SOC single point with band energies (54 atoms, 3×3×3 k-mesh, with a search for the band edges over many further k-points): 45 s on 16 vCPUs (Intel Xeon).", "Together these used 64 vCPU-minutes.", "Of these, the runs added for a study of the band edges with spin–orbit coupling (methods run: r²SCAN, r²SCAN+SOC) used 40 vCPU-minutes.", "A calculation may also rest on runs that weren't added for it."]}}